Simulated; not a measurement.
{"formula": "NbON", "space_group": "P2_1/c", "property": "point defect", "of": {"defect": "O vacancy"}, "method": {"name": "r²SCAN supercell at one k-point, searched from several starting structures in PBEsol, relaxed in VASP, given its energies by single points in our DFT code, corrected for its size, and set against HSE06's band edges", "program": "VASP 6.6.1 for the supercells' structures, with our DFT code for their energies, our DFT code for the band edges and the permittivity, and pydefect 0.10.1 for the correction", "known_error": "Seven anion vacancies' levels were 0.6 eV from measured ones on average; formation energies were 0.5 eV off for Schottky and Frenkel pairs, nearly all in halides, and a like calculation of neutral oxygen vacancies was 0.8 eV off. All those tests but the oxygen vacancies' had VASP's energies for the supercells, and not our DFT code's. The cells weren't relaxed again in our DFT code, which would usually change the energies only slightly. A capture's relaxation and emission peak are more sensitive to that."}, "notes": ["Charges from +2 to 0 were calculated, in a supercell of 96 atoms whose images lie 10.4 Å apart. There, at one mean-value k-point, away from Γ, VASP relaxed five defect structures with PBEsol, and then, with r²SCAN, the best at each charge that the defect held. A relaxation stops, often at its first step in the second functional, once it is predicted to gain under 4 meV more in the first or 8 meV in the second, and that gain is counted. One that runs out of steps may have up to 50 meV left. The size correction (after Kumagai and Oba) uses a static permittivity of 22 to 40 by axis.", "In such a compound of Nb, HSE06's gap may be too wide as well as too narrow, and the levels' depths err with it. The edges' error also passes into the formation energies of charged states, and of those with a shallow or localised carrier.", "The remaining notes are on the crystal's structure and ground state.", "The gap in r²SCAN is typically 20 to 30% too narrow, by our tests."], "caution": "Some of these results are doubtful; see the notes after them.", "structure": {"cell": {"a": 4.982, "b": 5.04, "c": 5.197, "beta": 99.72}, "sites": [["Nb", "4e", 0.2074, 0.0483, 0.2804], ["O", "4e", 0.4394, 0.1782, 0.6503], ["N", "4e", 0.0547, 0.7451, 0.5253]], "relaxed_in": "r²SCAN", "starting_structure": "a measured one from the Crystallography Open Database"}, "values": {"host_band_gap_eV": 2.76, "stable_charges": [2, 1, 0], "further_charges_may_be_stable": true, "transition_levels": [{"charges": "+2/+1", "above_valence_band_eV": 2.18, "below_conduction_band_eV": 0.58}, {"charges": "+1/0", "above_valence_band_eV": 2.44, "below_conduction_band_eV": 0.33}], "formation_energy_with_fermi_level_at_valence_band_top_eV": {"+2": -2.74, "+1": -0.56, "0": 1.88}, "formation_energy_with_fermi_level_in_mid_gap_eV": 0.03, "growth_for_these_energies": {"chemical_potentials_from_elements_at_0_K_eV": {"O": -3.3}, "in_equilibrium_with": ["solid Nb₅N₆ from the Materials Project", "solid Nb₁₂O₂₉ from the Materials Project"]}, "unpaired_electrons": {"+2": 0, "+1": 1, "0": 0}, "capture_of_a_carrier": {"charge_before": 1, "captures": "hole", "zero_phonon_line_eV": 2.18, "relaxation_energy_eV": 0.45, "mean_phonon_energy_meV": 55, "huang_rhys_factor": null, "classical_barrier_to_nonradiative_capture_eV": null, "emission_peak_if_radiative_eV": 1.73, "emission_width_at_300_K_eV": 0.42}}, "ground_state": {"method": "r²SCAN", "program": "our DFT code", "energy_above_hull_meV_per_atom": 0, "magnetic_order": "none"}, "notes_on_the_results": {"notes": ["Aligned by the mean electrostatic potential, HSE06's valence-band top lies 0.52 eV below r²SCAN's, and its conduction-band bottom 0.29 eV above r²SCAN's, whose gap is 1.95 eV with the supercell's settings. Unless it is said below, a deep level stays put while those edges move, so its depth changes by that edge's shift.", "The formation energies and levels are from single points in our DFT code with r²SCAN, at the same k-point, on the structures that VASP relaxed: the perfect cell's and the defect's at charges of +2, +1 and 0. The elements' energies are our DFT code's too, as the chemical potentials are. The structures, the spins, the orbitals that decide which states count and the relaxation that follows a capture are VASP's. So are r²SCAN's own gap and band edges above.", "At a charge of +2, its 3 nearest Nb (at first 1.99 to 2.17 Å away) move about 0.15 Å outwards. At a charge of +1, with one unpaired electron and 66% of the atoms' spin on three Nb, its 3 nearest Nb (at first 1.99 to 2.17 Å away) move about 0.1 Å outwards. At a charge of 0, its 3 nearest Nb (at first 1.99 to 2.17 Å away) move about 0.05 Å outwards.", "By these energies the crystal can't form from N₂ and O₂ at 1000 K and 1 bar (−1.03 eV for N and −1.10 eV for O), so the growth that needs the least of those gases is taken, whether or not it is the best.", "At a charge of +1 the defect can capture a hole from the valence-band top, which frees 2.18 eV. The atoms then move, by 1.7 amu^½ Å in mass-weighted distance, and give 0.45 eV to phonons, so the emission peaks at 1.73 eV. Of that relaxation, 0.13 eV is the correction for the cell's size, mostly for the ions' polarisation beyond it. The motion and its forces are only those within the cell. By the forces that set off that motion, the phonons' mean energy is 55 meV. That makes the band 0.37 eV wide at half its height in the cold, and 0.42 eV at 300 K. The classical barrier to capture and the Huang–Rhys factor are too sensitive to the small forces that were left on the initial structure to be given. Any error in HSE06's gap passes into these energies. Stiff modes rule the phonons' mean energy, so a Huang–Rhys factor made from it would be a lower bound. In our tests in GaN, this method's emission peaks were 0.15 to 0.9 eV too low.", "No run was made at a negative charge, since the search stops where PBEsol shows no level of the defect's own for more electrons, so such a state isn't ruled out.", "With the Fermi level less than 1.37 eV above the valence-band top its energy is below zero, so it would form until it had pushed the Fermi level back."]}, "run_times": {"this_property": ["Our DFT code, r²SCAN single point, 5 runs: from 10 s (12 atoms, 80 k-points) to 2.3 min (95 atoms, 1 k-point, spin-polarised, charged cell) on 4 vCPUs (Intel Xeon), summing to 5.5 min.", "Our DFT code, HSE06 single point with band energies (12 atoms, 80 k-points, bands at 5 k-points): 65 s on 16 vCPUs (AMD EPYC).", "Our DFT code, r²SCAN single point with band energies (12 atoms, 160 k-points, bands at 4 k-points): 11 s on 4 vCPUs (AMD EPYC).", "Our DFT code, r²SCAN DFPT Γ-point phonons, permittivity and Born charges with their ground state (12 atoms, 120 k-points, further k-points of its own for the field's response): 26 s on 16 vCPUs (AMD EPYC).", "pydefect, finite-size charge corrections, 9 runs: 2 to 3 s each on 4 vCPUs, summing to 20 s.", "Its runs, timed or not, include those on the perfect crystal, and any on an element, but not those behind its hull of competing phases."]}}